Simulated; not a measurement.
{"formula": "V2CTe2", "space_group": "P-3m1", "property": "optical response and colour of a metal", "method": {"name": "r²SCAN+rVV10", "program": "dft", "known_error": "In our tests on 21 metals, its reflectance near 633 nm missed the measured one by 4 percentage points in the median, but by 19 to 28 in copper, TiN and AuAl₂, and in an earlier test by 38 in VN."}, "notes": ["The spectrum is that of independent particles, without local fields or spin–orbit coupling. The free electrons' damping isn't calculated, but taken as 0.1 eV. The transitions between bands are smeared by 0.1 eV, and their lifetimes, which would smooth peaks and dips, are left out.", "A reflectance is a flat surface's at normal incidence, and the colour is that of its mirror reflection in daylight. They and ε are means over polarisations. The film is free-standing and has that mean ε, and the sunlight is AM1.5G. The sphere is far smaller than the wavelength, and a value for a range is a mean over photon energy. The dip is the lowest clear local minimum from 390 to 750 nm, and its place is only rough.", "Local fields would change ε most for light polarised perpendicular to its layers.", "The lowest plasmon is taken as the first energy at which ε₁ rises through zero with an ε₂ under 2, or under 5 if that zero is sharp. The strongest peak of energy loss can lie far higher."], "values": {"unscreened_plasma_energy_of_free_electrons_eV": 2.27, "least_unscreened_plasma_energy_over_polarisations_eV": 0.8, "polarisation_of_plasmon_and_onset": "across c", "lowest_plasmon_eV": 6.57, "interband_onset_eV": null, "reflectance_percent": {"450 nm": 48, "550 nm": 40, "633 nm": 52, "650 nm": 52}, "permittivity_at_633_nm": {"ε1": 7.6, "ε2": 22}, "dip_in_reflectance": {"wavelength_nm": 520, "reflectance_percent": 38}, "interband_ε2": {"0.5 eV": 47, "0.75 eV": 37, "1 eV": 21, "1.25 eV": 18, "1.5 eV": 17, "2 eV": 22, "3 eV": 19, "5 eV": 7.7}, "colour_CIELAB": {"L*": 72, "a*": 11, "b*": -4, "C*": 12}, "sunlight_absorbed_by_an_opaque_piece_percent": 50, "daylight_through_a_10_nm_film_percent": 29, "width_of_hyperbolic_range_eV": 0.0, "absorption_of_a_small_sphere_in_water_um2_per_um3": {"400 to 700 nm": 10, "700 to 1350 nm": 4.6}, "mean_interband_ε2_from_800_to_2500_nm": 26}, "structure": {"cell": {"a": 3.247, "c": 9.541}, "sites": [["V", "2d", "1/3", "2/3", 0.1037], ["C", "1a", 0, 0, 0], ["Te", "2d", "1/3", "2/3", 0.6919]], "relaxed_in": "r²SCAN+rVV10", "starting_structure": "a guess, made by putting other elements into a known structure and scaling its cell"}, "ground_state": {"method": "r²SCAN+rVV10", "program": "dft", "energy_above_hull_meV_per_atom": 150, "magnetic_order": "none"}, "notes_on_the_results": {"notes": ["The free electrons' plasma energy is 2.27 eV (2.7 across c and 0.8 along c). The plasmon is given for light polarised across c, where the crystal conducts best. That polarisation's ε₁ first rises through zero at 0.50 eV, but with an ε₂ of 72 that is too damped to count as a plasmon. The lowest zero that is sharp, or has little loss, is the plasmon at 6.57 eV. By axis, the lowest plasmons are: 6.57 eV (a zero at 0.50 eV is too damped) across c and none under 8 eV (a zero at 0.11 eV is too damped) along c.", "Up to 8 eV, the mean ε₂ of the transitions between bands has local peaks of 22 at 1.9 eV, 24 at 3.6 eV and 9.8 at 5.3 eV. For light polarised across c, the ε₂ of the transitions between bands is already over 1 at 0.3 eV, the lowest energy that is looked at, so no onset is given. A clear window, in which it stays under 1 just above the plasmon, is looked for only where the plasmon lies under 5 eV.", "At 633 nm, depending on the polarisation, it reflects 51% across c and 54% along c, a contrast of 3 points.", "Between 0.5 and 5 eV, a small sphere of it in water absorbs with its most prominent peak at 4.60 eV, where its cross-section for each volume is 59 μm² per μm³ and ε is −3.8 + 7.7i for the polarisation that absorbs most. The sphere's plasmon needs ε₁ near −3.5 and a small ε₂.", "From 3.66 eV to 6.05 eV, ε₁ is negative for one polarisation and positive for another, and that is the widest of several such stretches. But to count as hyperbolic it has to be larger in size than ε₂ in both, and no such range is 0.05 eV wide. Within that stretch it comes nearest at 5.41 eV, where ε is −4.2 + 9.6i across c and 3.6 + 8.4i along c."]}, "run_times": {"this_property": ["r²SCAN+rVV10 single point with independent-particle optics (5 atoms, 845 k-points, 69 bands, k·p interpolation between the k-points): 67 s on 4 vCPUs (AMD EPYC)."]}}